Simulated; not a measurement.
{"material": "amorphous Si₆₃Y₃₇ oxynitride with 32% N", "nominal_atomic_percent": {"N": 19.52, "O": 41.49, "Si": 24.56, "Y": 14.43}, "how_its_cells_were_made": "The learned potential PET-MAD-S 1.6 cooled 6 melts of about 100 atoms (starting temperature 3800 to 4300 K) at 83 to 94 K/ps, with its pressure corrected to DFT's, to 45% of their starting temperature, and then to 300 K in a few ps. VASP, in r²SCAN+rVV10 without spin, then relaxed each glass's atoms and volume at 0 K. Springs kept the hot anions from pairing. So fast a quench leaves more disorder than a real glass has, and the composition may really crystallise or unmix.", "cell": "Number 4 of 6. One cell's values scatter about the glass's.", "atoms_in_the_cell": {"N": 19, "O": 42, "Si": 24, "Y": 15}, "structure": {"method": "A learned potential's quench, last relaxed in r²SCAN+rVV10 by our DFT code.", "cubic_cell_side_angstrom": 10.976, "positions_angstrom": {"N": [[2.65, 9.67, 0.39], [2.41, 2.29, 5.64], [10.69, 10.82, 9.92], [2.61, 7.96, 6.4], [7.54, 6.06, 3.32], [1.11, 7.97, 1.98], [4.0, 2.82, 8.59], [7.42, 0.99, 6.24], [7.21, 2.81, 4.02], [0.74, 6.13, 7.77], [5.94, 4.23, 1.98], [10.08, 5.96, 2.42], [8.13, 8.21, 1.6], [2.81, 3.79, 0.08], [0.28, 9.48, 5.57], [2.07, 5.5, 2.91], [2.19, 1.18, 9.89], [6.68, 2.68, 9.82], [1.3, 9.77, 8.29]], "O": [[5.02, 1.85, 5.28], [9.63, 7.41, 6.34], [9.88, 2.16, 5.97], [7.98, 5.48, 0.62], [7.23, 9.05, 6.23], [0.57, 7.99, 10.3], [5.24, 10.46, 6.67], [5.66, 5.06, 9.09], [4.18, 0.83, 0.55], [9.13, 1.09, 8.35], [1.39, 3.63, 8.88], [4.32, 6.41, 4.41], [9.53, 0.62, 3.14], [2.51, 10.54, 5.98], [9.48, 9.07, 8.82], [8.25, 3.41, 7.47], [1.15, 0.31, 3.12], [6.51, 0.1, 3.82], [5.78, 6.84, 1.22], [0.87, 1.36, 7.58], [0.15, 2.59, 3.69], [5.35, 4.6, 6.58], [9.0, 5.98, 8.27], [6.05, 9.65, 1.01], [3.97, 9.29, 3.74], [8.25, 10.86, 10.77], [10.22, 4.6, 10.86], [3.62, 1.62, 3.11], [2.25, 5.31, 5.74], [8.71, 3.52, 1.99], [10.19, 4.88, 5.99], [3.39, 5.89, 8.01], [3.9, 3.98, 4.09], [2.64, 6.79, 0.1], [6.82, 1.5, 1.56], [5.67, 7.1, 7.27], [0.52, 7.17, 4.37], [7.33, 10.37, 8.48], [0.19, 1.83, 1.18], [9.26, 8.31, 3.91], [4.37, 10.73, 9.21], [6.86, 7.93, 10.05]], "Si": [[1.84, 8.21, 0.48], [6.73, 8.17, 0.64], [3.31, 10.87, 10.43], [3.03, 5.4, 4.29], [6.85, 10.48, 6.88], [2.65, 2.88, 9.62], [2.21, 6.45, 6.98], [6.59, 1.41, 4.79], [10.87, 1.33, 2.65], [4.99, 5.7, 7.68], [8.64, 1.92, 7.03], [9.4, 4.87, 1.25], [10.36, 8.16, 5.09], [8.72, 7.21, 2.81], [5.4, 3.42, 9.18], [0.93, 0.47, 8.91], [0.73, 6.56, 2.81], [7.06, 2.93, 2.27], [10.15, 6.06, 7.11], [1.65, 9.33, 6.67], [6.8, 5.67, 1.81], [9.02, 10.73, 9.34], [0.07, 9.23, 9.36], [3.62, 2.4, 4.53]], "Y": [[4.79, 10.76, 2.46], [9.4, 3.7, 4.3], [3.8, 5.35, 1.28], [0.98, 3.57, 6.78], [4.78, 8.51, 5.63], [7.67, 7.88, 8.1], [5.98, 4.83, 4.57], [8.11, 10.5, 2.03], [1.84, 9.25, 3.63], [3.73, 0.96, 7.2], [2.3, 1.96, 1.34], [6.19, 0.55, 10.35], [8.27, 4.22, 9.44], [0.62, 0.83, 5.34], [1.15, 5.51, 9.99]]}}, "density": {"method": "The volume that VASP's r²SCAN+rVV10 gave after the learned potential's quench.", "known_error": "It was 4% from the measured density (root mean square) in 45 oxide glasses and dense films.", "g_per_cm3": 3.7}, "thermal_conductivity": {"method": "Calculated by the harmonic theory of Allen and Feldman, in r²SCAN+rVV10 without spin, by our plane-wave PAW DFT code. That relaxed the cell's atoms again at its volume, to 0.003 eV/Å, and found its force constants by perturbation theory, at 500 eV and Γ. They were interpolated to 4×4×4 wavevectors, with the long-ranged forces of the Born charges. A mode's diffusivity sums its couplings to the others by the heat flux, and we gave that sum's delta function a Gaussian's standard deviation of 1.4 meV, which is four spacings of the lower half of the modes. The modes have Bose–Einstein statistics, and the structure is frozen at every temperature. Anharmonicity, the long free paths of sound waves, any electrons' heat and a film's interfaces are left out.", "known_error": "It usually reads low, and it failed its check on films. For about 55 bulk oxide glasses at room temperature, it gave a median 0.8 of the measured value, and 0.65 to 1.1 for eight in ten. About a quarter of those were measured as diffusivities, which we multiplied by our own heat capacities. For 19 oxide and nitride films the median was 0.8 too, but that range was 0.5 to 1.6, and it predicted the changes between one laboratory's films no better than assuming none. In–Zn and In–Ga–Zn oxides read 0.45 to 0.75, and no oxide of Hf or Zr could be checked. Other temperatures are nearly unchecked, and the cold values can be much lower still, as Si₃N₄'s was at 100 K.", "at_300_k_w_per_m_k": 0.707, "along_x_y_and_z_at_300_k_w_per_m_k": [0.704, 0.739, 0.68], "by_temperature_w_per_m_k": {"100 K": 0.361, "150 K": 0.495, "200 K": 0.588, "250 K": 0.656, "300 K": 0.707, "400 K": 0.777, "500 K": 0.82, "600 K": 0.848}}, "dielectric_response": {"method": "Perturbation theory in r²SCAN+rVV10 by our DFT code, on a shifted 2×2×2 mesh, with the ions' part from the harmonic modes at Γ. One soft mode can dominate that part in a cell.", "known_error": "These weren't themselves checked against measurements. In 356 oxide cells both constants were a median 2% above those of a method in VASP, whose static constant erred by about 25% against measured oxides. That one was 1.6 to 1.8 times too high for five of nine films with much La or Zr, and only 0.4 to 0.6 of the four highest measured constants, those of Nb₂O₅, SrTa₂O₆, LaLuO₃ and a bismuth borate.", "electronic_dielectric_constant": 3.42, "static_dielectric_constant": 10.0, "mean_born_charges_e": {"N": -2.36, "O": -2.04, "Si": 3.15, "Y": 3.67}}, "run_times": ["r²SCAN+rVV10 relaxation, perturbation theory with a field and Allen–Feldman sums in our DFT code (100 atoms): 554 s on 16 vCPUs (AMD EPYC)."]}